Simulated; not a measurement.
{"formula": "Fe2Pt3Cu2", "space_group": "Cmmm", "property": "plasma frequency and Fermi velocity", "method": {"name": "r²SCAN", "program": "The DFT code and BoltzTraP2 26.3.1", "known_error": "In our tests on 28 metals, its plasma frequencies missed the measured ones by 13% in the median and were mostly too high, most of all in the magnets Fe and FeSn, at 1.7 and 2.6 times the measured."}, "notes": ["BoltzTraP2 interpolated the bands from 360 irreducible k-points. The sums over the Fermi surface are at 300 K, without spin–orbit coupling. The plasma frequency is Drude's, unscreened. All electrons are taken to have one mean free path λ, which isn't calculated. Correlations that make electrons heavier are left out.", "These are the figures of the magnetic order that is given, and can change much with that order.", "The remaining notes are on the crystal's structure and ground state.", "r²SCAN puts the magnetic metals Cr, Fe and Co too low in energy beside many of their compounds, so one that has been made can seem unstable, most of all where that element is among its competing phases.", "r²SCAN can give a metal moments that are too large, or that the real one lacks, and can choose the wrong order."], "structure": {"cell": {"a": 3.883, "b": 17.946, "c": 2.715}, "sites": [["Fe", "4i", 0, 0.0726, 0], ["Pt", "2c", 0.5, 0, 0.5], ["Pt", "4j", 0, 0.3495, 0.5], ["Cu", "4i", 0, 0.2138, 0]], "relaxed_in": "r²SCAN", "starting_structure": "a calculated one from the Alexandria database"}, "values": {"plasma_frequency_eV": 5.21, "rms_fermi_velocity_1e5_m_per_s": 5.11, "resistivity_times_mean_free_path_1e-16_ohm_m2": 11.0, "lowest_plasma_frequency_eV": 4.32, "highest_plasma_frequency_eV": 5.93, "resistivity_times_mean_free_path_along_best_axis_1e-16_ohm_m2": 7.9, "resistivity_times_mean_free_path_along_worst_axis_1e-16_ohm_m2": 17.8, "spin_polarisation_of_current_percent": 34}, "ground_state": {"method": "r²SCAN", "program": "dft", "energy_above_hull_meV_per_atom": 90, "magnetic_order": "ferromagnetic"}, "notes_on_the_results": {"notes": ["The plasma frequency is 5.93 eV along c, 5.25 along a and 4.32 along b, with a root mean square of 5.21.", "The resistivity times λ is 7.90 × 10⁻¹⁶ Ω m² along c, 11.1 along a and 17.8 along b, with a harmonic mean of 11.0.", "The mean plasma frequency is 4.26 eV for the majority spin and 3.00 eV for the minority spin, which add in squares. In these sums the two spins have 0.16 and 0.38 states per eV and atom, with root-mean-square velocities of 7.73 and 3.49 × 10⁵ m/s. With one relaxation time, the current's spin polarisation is 34%, in favour of the majority spin."]}, "run_times": {"this_property": ["r²SCAN single point with band energies, 3 runs (7 atoms, 960 k-points, spin-polarised): from 20 s (bands at 360 k-points) to 40 s (bands at 320 k-points) on 16 vCPUs, summing to 84 s.", "BoltzTraP2, band interpolation and Boltzmann transport, 2 runs (7 atoms, 17 bands): 23 s (360 irreducible k-points) and 26 s (146 irreducible k-points) on 4 vCPUs (AMD EPYC).", "Together these used 26 vCPU-minutes."]}}